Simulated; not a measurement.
{"reaction": "GaCl2(NiPr2) → GaCl2(NHiPr) + propene", "what": "Loss of an alkene from NiPr2 in dichloro(diisopropylamido)gallium, in the gas", "ligands": {"NiPr2": "diisopropylamido", "NHiPr": "isopropylamido"}, "about": "Each species is calculated as one uncharged molecule in vacuum, in its lowest form found, whatever its form in a real solid, liquid or vapour. Molecules are chosen to fill series, and some have never been made.", "series": ["Loss of an alkene from NiPr2 in MCl2(NiPr2), in the gas", "Loss of an alkene from X in GaCl2X, in the gas", "Loss of an alkene from NiPr2 in Ga(NiPr2)Z2, in the gas"], "method": {"program": "The DFT code, in Gaussian basis sets, with all electrons and scalar relativity (X2C).", "structures": "Shapes, conformers and spins were searched with the learned potential OrbMol-v2. The lowest few of each spin were then relaxed in PBE0-D3(BJ), which also gave the harmonic vibrations. That used x2c-TZVPPall on C and H, and the energies' basis on other atoms.", "energies": "Single points on those structures, each with a search for lower electronic states, in x2c-TZVPPall (quadruple zeta from K on) with added diffuse functions, and with no counterpoise correction. Open shells are unrestricted, and so is a singlet where that lowers it. Each species has the spin that is lowest in ωB97M-V, which is the main method. ωB97M(2) is a double hybrid.", "CCSD(T)": "On restricted Hartree–Fock orbitals, in x2c-TZVPPall, plus MP2's change on going to x2c-QZVPPall with added diffuse functions. Hf to Hg instead have cc-pwCVTZ-PP and cc-pwCVQZ-PP, with core potentials. The valence is correlated, with any shells just under it, and the rest is frozen. It isn't extrapolated to a complete basis.", "thermal_terms": "An ideal gas at 1 bar, of rigid rotors with PBE0-D3(BJ)'s unscaled harmonic vibrations. The entropy of modes under about 100 cm⁻¹ is damped by Grimme's formula. Only one conformer counts, so entropies and free energies of floppy molecules are rough. All the methods share these terms, and the spin–orbit shift.", "charges_and_bond_orders": "Intrinsic charges and spin populations come from the DFT code's own form of intrinsic atomic orbitals, and bond orders are Wiberg–Mayer indices in similar orbitals.", "spin_orbit_coupling": "Only degenerate radicals' first-order lowering is counted, from their PBE0 orbitals, or for a free atom from the DFT code's built-in PBE atom."}, "check_against_measurements": "This kind of step is unchecked, as the check had no such case. On 16 measured enthalpies of reductive elimination (of H2, CH4, SiH4 or a halogen, mostly from groups 13 and 14), ωB97M-V is off by a mean of 11 kJ/mol (3.7%), and passes the marks that were set beforehand.", "check_of_the_search": "Of 139 random reactions that were searched again, with 2.5 times the effort and other random starts, 0 of 263 species and 2 of 32 saddles came out over 4 kJ/mol lower. The largest fall in a barrier was 41 kJ/mol (13%). The reaction enthalpies moved by a mean of 0.1 kJ/mol (0.04%). That leaves out 1 whose repeat hadn't ended.", "products_less_reactants": {"enthalpy_at_298_K_kJ_per_mol": {"ωB97M-V": 67.9, "PBE0-D3(BJ)": 76.1, "r²SCAN-D4": 67.8, "ωB97M(2)": 70.9, "CCSD(T)": 67.5}, "agreement": "The 5 values agree on its sign. They span 9 kJ/mol, or 13% of ωB97M-V's.", "its_parts_kJ_per_mol": {"ωB97M-V electronic energy": 78.3, "spin–orbit shift": 0.0, "PBE0-D3(BJ) zero-point energy": -13.2, "heating to 298 K": 2.8}, "PBE0-D3(BJ)_entropy_at_298_K_J_per_mol_K": 196, "ωB97M-V_Gibbs_energy_at_1_bar_kJ_per_mol": {"298 K": 9, "500 K": -31, "700 K": -71}, "D3(BJ)_dispersion's_part_of_PBE0's_value_kJ_per_mol": 22.2}, "barrier": {"path": "One step, in the reactant's spin, in which a hydrogen moves from the alkyl group's second carbon to the ligand's donor atom, whose bond to that group breaks. No other mechanism was searched, and one may be faster.", "search": "It's the lowest found in 32 tries with the learned potential OrbMol-v2, refined in PBE0-D3(BJ). Only the potential's own saddle, which lies close by, was followed downhill to both sides.", "check_against_measurements": "This kind of step is unchecked, as the check had no such case. A check on 9 measured activation energies (of β-hydride elimination from alkyls of B, Al and Ga, and of the decay of SiH4, Si2H6 and GeH4) missed its marks, as only 5 gave a saddle in PBE0. With ωB97M-V added for such saddles, 9 of the same cases give one, and ωB97M-V is off by a mean of 10 kJ/mol (6.3%), and most on Si2H6, whose saddle lies under its products. Its changes between like molecules are 83% off, and too few are clear for a verdict.", "from_the_separate_reactants_to_the_saddle_without_tunnelling": {"enthalpy_at_298_K_kJ_per_mol": {"ωB97M-V": 294.5, "PBE0-D3(BJ)": 279.5, "r²SCAN-D4": 267.5, "ωB97M(2)": 296.5, "CCSD(T)": 295.2}, "agreement": "The 5 values agree on its sign. They span 29 kJ/mol, or 10% of ωB97M-V's.", "its_parts_kJ_per_mol": {"ωB97M-V electronic energy": 313.2, "spin–orbit shift": 0.0, "PBE0-D3(BJ) zero-point energy": -18.9, "heating to 298 K": 0.2}, "PBE0-D3(BJ)_entropy_at_298_K_J_per_mol_K": 8, "ωB97M-V_Gibbs_energy_at_1_bar_kJ_per_mol": {"298 K": 292, "500 K": 291, "700 K": 290}, "D3(BJ)_dispersion's_part_of_PBE0's_value_kJ_per_mol": -2.3}, "saddle_in_PBE0-D3(BJ)": {"imaginary_wavenumber_cm⁻¹": 1154, "breaking": [{"bond": "C–H", "length_Å": 1.704, "order": 0.28}, {"bond": "N–C", "length_Å": 1.589, "order": 0.81}], "forming": [{"bond": "N–H", "length_Å": 1.147, "order": 0.57}], "moving_hydrogen's_intrinsic_charge_e": 0.29, "centre's_intrinsic_charge_e": 0.82, "atoms_Å": "Ga 0.000 0.000 0.000; Cl 2.038 0.549 -0.309; Cl -0.728 0.084 1.989; C -2.387 1.239 -1.805; C -1.557 0.118 -2.402; C -0.410 0.644 -3.242; N -1.118 -0.793 -1.316; C -0.692 -2.234 -1.832; C -2.029 -2.861 -1.858; C 0.254 -2.814 -0.806; H -3.215 0.844 -1.215; H -1.780 1.883 -1.156; H -2.793 1.871 -2.595; H -2.213 -0.500 -3.025; H -0.807 1.216 -4.083; H 0.241 1.305 -2.666; H 0.205 -0.160 -3.645; H -0.187 -2.076 -2.787; H -2.125 -3.777 -1.282; H -2.520 -2.917 -2.826; H -2.067 -1.372 -1.032; H -0.248 -2.901 0.164; H 1.179 -2.236 -0.692; H 0.547 -3.822 -1.101"}}, "rates": {"method": "Transition-state theory for this one path, with no tunnelling or recrossing. It's capped where the step or its reverse would outrun the collisions of hard spheres 5 Å across. It's the forward rate alone, in the high-pressure limit, so a small molecule at a reactor's pressure can be far slower, and a surface far faster. The rates aren't checked against measurements, and an error of 10 kJ/mol changes one 8-fold at 300 °C. The methods share their entropies, whose error can be tenfold too, and isn't in the spread.", "200 °C": {"log10_of_the_rate_per_s": {"ωB97M-V": -19.2, "PBE0-D3(BJ)": -17.5, "r²SCAN-D4": -16.2, "ωB97M(2)": -19.4, "CCSD(T)": -19.2}, "spread_across_methods_in_powers_of_ten": 3.2, "in_ωB97M-V": {"set_by": "the saddle", "ΔH_kJ_per_mol": 295, "log10_of_the_prefactor_of_exp(−ΔH/RT)_per_s": 13.4}}, "300 °C": {"log10_of_the_rate_per_s": {"ωB97M-V": -13.4, "PBE0-D3(BJ)": -12.1, "r²SCAN-D4": -11.0, "ωB97M(2)": -13.6, "CCSD(T)": -13.5}, "spread_across_methods_in_powers_of_ten": 2.6, "in_ωB97M-V": {"set_by": "the saddle", "ΔH_kJ_per_mol": 295, "log10_of_the_prefactor_of_exp(−ΔH/RT)_per_s": 13.5}}, "400 °C": {"log10_of_the_rate_per_s": {"ωB97M-V": -9.4, "PBE0-D3(BJ)": -8.2, "r²SCAN-D4": -7.3, "ωB97M(2)": -9.5, "CCSD(T)": -9.4}, "spread_across_methods_in_powers_of_ten": 2.3, "in_ωB97M-V": {"set_by": "the saddle", "ΔH_kJ_per_mol": 295, "log10_of_the_prefactor_of_exp(−ΔH/RT)_per_s": 13.5}}}, "species": [{"species": "GaCl2(NiPr2)", "name": "dichloro(diisopropylamido)gallium", "formula": "C6H14Cl2GaN", "spin": "singlet", "starts_relaxed": {"by the learned potential": 32, "by DFT, until clearly higher": 1}, "in_PBE0-D3(BJ)": {"bonds_to_the_centre": [{"ligand": "Cl", "count": 2, "distances_Å": {"Ga–Cl": 2.127}, "bond_order": 0.96, "relaxed_force_constant_N_per_m": 243, "ligand's_intrinsic_charge_e": -0.31}, {"ligand": "NiPr2", "count": 1, "distances_Å": {"Ga–N": 1.79}, "bond_order": 1.02, "relaxed_force_constant_N_per_m": 402, "ligand's_intrinsic_charge_e": -0.21}], "angles_degrees": {"Cl–Ga–Cl": [115], "Cl–Ga–N": [119, 125]}, "centre's_charge_e": {"intrinsic": 0.83, "Bader": 1.61}, "dipole_moment_D": 3.28, "highest_filled_level_eV": -6.78, "orbital_gap_eV": 5.74, "zero_point_energy_kJ_per_mol": 519.6, "entropy_at_298_K_J_per_mol_K": 493, "strongest_harmonic_infrared_bands_[cm⁻¹,km/mol]": [[436, 81], [1217, 60], [1225, 79], [3045, 57], [3129, 143]], "atoms_Å": "Ga 0.000 0.000 0.000; Cl -0.193 2.098 0.289; Cl 0.289 -1.140 1.769; C 0.885 0.239 -3.747; C -0.296 0.240 -2.785; C -1.610 -0.031 -3.507; N -0.088 -0.670 -1.658; C 0.037 -2.098 -1.950; C -1.086 -2.907 -1.319; C 1.405 -2.639 -1.557; H 1.809 0.489 -3.224; H 1.017 -0.735 -4.224; H 0.729 0.974 -4.540; H -0.363 1.245 -2.358; H -1.766 0.703 -4.299; H -1.620 -1.020 -3.970; H -2.450 0.029 -2.813; H -0.055 -2.198 -3.035; H -1.012 -3.960 -1.599; H -2.059 -2.532 -1.640; H -1.038 -2.851 -0.229; H 1.551 -2.572 -0.476; H 2.198 -2.073 -2.046; H 1.503 -3.689 -1.839"}}, {"species": "GaCl2(NHiPr)", "name": "dichloro(isopropylamido)gallium", "formula": "C3H8Cl2GaN", "spin": "singlet", "starts_relaxed": {"by the learned potential": 32, "by DFT, until clearly higher": 3}, "in_PBE0-D3(BJ)": {"bonds_to_the_centre": [{"ligand": "Cl", "count": 2, "distances_Å": {"Ga–Cl": 2.119}, "bond_order": 0.96, "relaxed_force_constant_N_per_m": 251, "ligand's_intrinsic_charge_e": -0.32}, {"ligand": "NHiPr", "count": 1, "distances_Å": {"Ga–N": 1.78}, "bond_order": 1.03, "relaxed_force_constant_N_per_m": 420, "ligand's_intrinsic_charge_e": -0.25}], "angles_degrees": {"Cl–Ga–Cl": [119], "Cl–Ga–N": [120, 121]}, "centre's_charge_e": {"intrinsic": 0.88, "Bader": 1.63}, "dipole_moment_D": 2.9, "highest_filled_level_eV": -7.35, "orbital_gap_eV": 6.17, "zero_point_energy_kJ_per_mol": 297.1, "entropy_at_298_K_J_per_mol_K": 425, "strongest_harmonic_infrared_bands_[cm⁻¹,km/mol]": [[451, 129], [1154, 54], [1196, 93], [1433, 49], [3135, 47]], "atoms_Å": "Ga 0.000 0.000 0.000; Cl -0.047 -1.857 1.020; Cl -1.629 0.520 -1.248; C 3.843 0.943 0.226; C 2.559 0.873 1.039; C 2.581 1.859 2.198; N 1.399 1.085 0.188; H 3.831 0.210 -0.581; H 3.959 1.936 -0.218; H 4.715 0.756 0.855; H 2.468 -0.137 1.451; H 3.439 1.679 2.850; H 2.651 2.885 1.826; H 1.671 1.776 2.794; H 1.386 1.976 -0.284"}}, {"species": "propene", "name": "propene", "formula": "C3H6", "smiles": "C=CC", "spin": "singlet"}], "run_times": ["search over shapes, conformers and spins, with the learned potential OrbMol-v2, 3 runs (9 to 24 atoms): 18 to 235 s each on 4 vCPUs (AMD EPYC, Intel Xeon).", "PBE0-D3(BJ) relaxations and vibrations, in the DFT code (24 atoms): 204 s on 16 vCPUs (AMD EPYC).", "single points in four functionals, with PBE0's charges and bond orders, in the DFT code, 2 runs (24 atoms): 138 to 164 s each on 16 vCPUs (AMD EPYC, Intel Xeon).", "PBE0-D3(BJ) relaxations and vibrations, in the DFT code (15 atoms): 255 s on 8 vCPUs (AMD EPYC).", "single points in four functionals, with PBE0's charges and bond orders, in the DFT code (15 atoms): 108 s on 8 vCPUs (Intel Xeon).", "PBE0-D3(BJ) relaxations and vibrations, in the DFT code (9 atoms): 12 s on 4 vCPUs (AMD EPYC).", "single points in four functionals, with PBE0's charges and bond orders, in the DFT code (9 atoms): 27 s on 4 vCPUs (AMD EPYC).", "CCSD(T) in a triple-zeta basis, and MP2 in a quadruple-zeta one, in the DFT code, 2 runs (24 atoms): 28 to 29 s each on one H200.", "CCSD(T) in a triple-zeta basis, and MP2 in a quadruple-zeta one, in the DFT code (15 atoms): 287 s on 16 vCPUs (AMD EPYC).", "CCSD(T) in a triple-zeta basis, and MP2 in a quadruple-zeta one, in the DFT code (9 atoms): 7 s on 8 vCPUs (AMD EPYC).", "search for the saddle point, with the learned potential OrbMol-v2 (24 atoms): 841 s on 4 vCPUs (AMD EPYC).", "PBE0-D3(BJ) saddle search and vibrations, in the DFT code (24 atoms): 189 s on 16 vCPUs (AMD EPYC)."]}